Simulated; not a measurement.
{"formula": "SnSe2", "space_group": "P6_3mc", "property": "refractive index and optical absorption", "method": {"name": "r²SCAN+rVV10 by independent particles, moved to HSE06's gap, without excitons, local fields, phonons or spin–orbit coupling", "program": "dft", "known_error": "In our tests on 54 crystals with direct gaps over 1.2 eV, it missed the refractive index measured below the gap by 3% on average, while Abbe numbers were about a quarter too high, and absorption near the edge was often only half the measured."}, "notes": ["Local fields would lower the index and the absorption most for light polarised perpendicular to its layers. In our tests on four layered semiconductors, that index less the one within the layers was 0.2 to 0.6 too high, so a large birefringence may be half the real one, and a small one many times too small or of the wrong sign.", "The onsets share the error of HSE06's gap. In our tests on 150 semiconductors to which it gave 1 to 4 eV, HSE06 missed the measured gap by 0.3 eV on average, and was up to about 1 eV too narrow in ionic ones."], "caution": "Some of these results are doubtful; see the notes after them.", "values": {"refractive_index_at_long_wavelengths": 3.06, "electronic_permittivity": 9.39, "refractive_index_at_589_nm": 3.73, "refractive_index_at_589_nm_by_polarisation": {"across c": 3.56, "along c": 4.06}, "birefringence_at_long_wavelengths": 0.047, "birefringence_at_589_nm": 0.504, "abbe_number": null, "onset_of_direct_absorption_at_1_per_μm_eV": 1.78, "onset_above_band_gap_eV": 0.69, "onset_of_direct_absorption_at_10_per_μm_eV": 2.19, "direct_absorption_at_589_nm_per_μm": 7.1, "efficiency_of_an_ideal_solar_cell_0.5_μm_thick_by_direct_absorption_percent": 16.4}, "measured": ["Measured on SnSe2 (P-3m1): electronic permittivity 10.7 (in the basal plane, infrared reflectivity).", "Measured on SnSe2 (P-3m1): refractive index 3.26 (at 589 nm, middle principal value).", "Measured on SnSe2 (P-3m1): refractive index 3.26 (in the basal plane).", "Measured on SnSe2 (P-3m1): refractive index 2.88 (along c).", "Measured on SnSe2 (CdI2 type, P-3m1): size of the birefringence 0.38 (single crystal, at 1000 nm)."], "structure": {"cell": {"a": 3.825, "c": 12.457}, "sites": [["Sn", "2b", "1/3", "2/3", 0], ["Se", "2a", 0, 0, 0.1267], ["Se", "2b", "1/3", "2/3", 0.3735]], "relaxed_in": "r²SCAN+rVV10", "starting_structure": "a calculated one from the Alexandria database"}, "ground_state": {"method": "r²SCAN+rVV10", "program": "dft", "energy_above_hull_meV_per_atom": 0, "magnetic_order": "none"}, "notes_on_the_results": {"notes": ["Every transition is moved up by 0.38 eV, which makes the least direct gap 1.38 eV, as in HSE06. The band gap in HSE06 is 1.10 eV, and without phonons nothing is absorbed between the two.", "The transition across r²SCAN+rVV10's least direct gap, at M, is forbidden or nearly so: its Kane energy 2|p|²/m is under 0.01 eV. The first transition at that point whose mean Kane energy is 1 eV or more lies 0.68 eV higher.", "Direct absorption that is under 1 per μm, but can still matter in a thick piece, begins at the least direct gap of 1.38 eV.", "The polarisations' onsets lie close together: their spread, from where one reaches 1 per μm to where all do, is 0.04 eV.", "Up to 8 eV, the mean ε₂, smoothed, has peaks of 7.4 at 3.0 eV, 15 at 4.2 eV and 15 at 5.8 eV.", "Light of 589 nm lies above the direct gap, so the index there is the real part of a complex one, which we haven't tested and which can change fast with the wavelength. The mean index rises by 0.0151 from 656 to 486 nm, for an Abbe number of 180.8, which doesn't count, since the crystal absorbs at or near those wavelengths.", "Sunlight (AM1.5G) offers 44.3 mA/cm² above the band gap of 1.10 eV, of which a film 500 nm thick on a mirror, with no reflection at its front, absorbs 22.6 by direct transitions. With only the radiative loss of a perfect absorber with that gap, a film's efficiency would be 16.4%.", "Spin–orbit coupling, which is left out, narrows the band gap by 0.07 eV, but hardly changes the least direct one.", "The remaining notes are on the crystal's structure and ground state.", "At its size, the gap in r²SCAN+rVV10 is typically 20 to 40% too narrow, by our tests, and can be under half the real one."]}, "run_times": {"this_property": ["HSE06 single point with band energies (6 atoms, 147 k-points, bands at 6 k-points): 28 s on 16 vCPUs (AMD EPYC).", "r²SCAN+rVV10 single point with independent-particle optics, 2 runs (6 atoms, 243 k-points): 17 s (1 k-point for the optics, 10 empty bands) and 4.2 min (30 empty bands) on 4 vCPUs (AMD EPYC).", "Together these used 25 vCPU-minutes."]}}